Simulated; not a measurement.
{"formula": "Sr2AuZnSn2", "space_group": "P-6m2", "property": "plasma frequency and Fermi velocity", "method": {"name": "r²SCAN", "program": "The DFT code and BoltzTraP2 26.3.1", "known_error": "In our tests on 28 metals, its plasma frequencies missed the measured ones by 13% in the median and were mostly too high, most of all in the magnets Fe and FeSn, at 1.7 and 2.6 times the measured."}, "notes": ["BoltzTraP2 interpolated the bands from 640 irreducible k-points. The sums over the Fermi surface are at 300 K, without spin–orbit coupling. The plasma frequency is Drude's, unscreened. All electrons are taken to have one mean free path λ, which isn't calculated. Correlations that make electrons heavier are left out."], "values": {"plasma_frequency_eV": 3.36, "rms_fermi_velocity_1e5_m_per_s": 5.04, "resistivity_times_mean_free_path_1e-16_ohm_m2": 28.0, "lowest_plasma_frequency_eV": 1.03, "highest_plasma_frequency_eV": 4.05, "resistivity_times_mean_free_path_along_best_axis_1e-16_ohm_m2": 20.8, "resistivity_times_mean_free_path_along_worst_axis_1e-16_ohm_m2": 92.3}, "structure": {"cell": {"a": 4.622, "c": 9.345}, "sites": [["Sr", "2g", 0, 0, 0.2456], ["Au", "1c", "1/3", "2/3", 0], ["Zn", "1f", "2/3", "1/3", 0.5], ["Sn", "1d", "1/3", "2/3", 0.5], ["Sn", "1e", "2/3", "1/3", 0]], "relaxed_in": "r²SCAN", "starting_structure": "a calculated one from the Open Quantum Materials Database"}, "ground_state": {"method": "r²SCAN", "program": "dft", "energy_above_hull_meV_per_atom": 29, "magnetic_order": "none"}, "notes_on_the_results": {"notes": ["The plasma frequency is 4.05 eV in the ab plane and 1.03 along c, with a root mean square of 3.36. On their own k-mesh, these sums have 0.49 states per eV and atom at the Fermi level.", "The resistivity times λ is 20.8 × 10⁻¹⁶ Ω m² in the ab plane and 92.3 along c, with a harmonic mean of 28.0."]}, "run_times": {"this_property": ["r²SCAN single point with band energies, 2 runs (6 atoms, 405 k-points): 19 s (bands at 42 k-points) and 26 s (bands at 96 k-points) on 4 vCPUs (AMD EPYC).", "r²SCAN single point with band energies, 5 runs (6 atoms, 405 k-points): from 11 s (bands at 264 k-points) to 17 s (bands at 640 k-points) on 16 vCPUs (AMD EPYC), summing to 71 s.", "BoltzTraP2, band interpolation and Boltzmann transport, 4 runs (6 atoms, 5 bands): from 5 s (42 irreducible k-points) to 10 s (640 irreducible k-points) on 4 vCPUs (AMD EPYC), summing to 29 s.", "Together these used 24 vCPU-minutes."]}}